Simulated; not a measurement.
{"title": "On HfF₄(100) with one added HfF₄ unit, one Hf atom takes 1 Br in exchange for the surface's halide", "sort": "ligand exchange", "process": "A model of a step in thermal atomic layer etching. Materials and reagents are varied systematically, so this pair needn't be a known or workable etch.", "surface": "HfF₄(100) with one added HfF₄ unit. The reacting atom is the added Hf. As prepared it has 6 F as neighbours, of which 2 F are terminal. But the starting surface here is a rebuilt form that a search found, 0.09 eV below the prepared one in r²SCAN+rVV10, in which the Hf atom has 6 F as neighbours.", "notation": "Each energy is that of its equation's right side less the left, so it's negative where energy is released. What isn't in square brackets is a gas.", "series": [{"series": "On fluorides and fluorinated surfaces, a metal atom takes 1 Br in exchange for the surface's halide", "what_changes": "the surface", "here": "HfF₄(100) with one added HfF₄ unit"}, {"series": "On surfaces of HfF₄, a metal atom takes 1 Br in exchange for the surface's halide", "what_changes": "the face or the site", "here": "HfF₄(100) with one added HfF₄ unit"}, {"series": "On HfF₄(100) with one added HfF₄ unit, one Hf atom takes 1 of an anionic ligand in exchange for the surface's halide", "what_changes": "the ligand", "here": "Br"}, {"series": "On HfF₄(100) with one added HfF₄ unit, one Hf atom takes one Br after another", "what_changes": "their number", "here": 1}], "method": {"slab": "The slab was cut from the crystal, at r²SCAN+rVV10's lattice, as a stoichiometric and nonpolar one whose ending the learned potential PET-MAD chose. Both its sides were relaxed in r²SCAN+rVV10 before its lowest atoms were held. One formula unit was then put on top, in the lowest place that the potential found, as a model of a rough surface. A search with that potential then led to a lower form of its top, which DFT confirmed and relaxed. For this record DFT relaxed all but the 54 held atoms of the slab's 165 (Hf₃₃F₁₃₂), in a periodic cell of 12.51 by 12.51 Å at 104° (1.52 nm²) that is 35 Å high.", "dft": "Plane-wave PAW DFT in our DFT code, with a cutoff of 570 eV (around which the plane waves fade out), the Γ point alone, Gaussian smearing of 0.02 eV and a dipole correction. Each gas is one molecule in a box, at the same cutoff. Structures were converged on r²SCAN+rVV10's own forces, to 0.03 eV/Å unless a doubt says otherwise, by our optimiser, in which a learned potential only chooses the next point. Each energy is then a single point with a search for lower electronic states, magnetic ones included. The values in HSE06-D3(BJ), rev-vdW-DF2, RPBE and ωB97M-V are such single points on r²SCAN+rVV10's structures, and not those methods' own minima or saddles. RPBE has no dispersion term, so can put a state that dispersion binds, as it does a large adsorbed molecule, far too high.", "search": "Each changed surface was searched with the potential PET-MAD-S 1.6, learned from r²SCAN without spin, with D3(BJ) added, in 144 to 480 relaxations from random starts, short hot dynamics, ligands placed anew and hops of anions. Only forms in which every ligand is whole and bonded to the reacting atom, and no other metal atom has moved by over 1.6 Å, were counted. Those counts include a deeper search, from new starts and with more moves of anions, for the surface without its Hf atom and 4 F. The vacancy was also searched without the limit on moves, which gained 0.1 eV at most. More starts were then made from these states' forms and their relatives' (with other ligands, or more or fewer, on this slab or a like one), and most were first relaxed and ranked with a second learned potential. Such a start led DFT to the given form of [the starting surface] and [the surface with 1 Br on its Hf atom and 1 F fewer]. This record's counts and times leave out that ranking, and the starts that weren't kept. Molecules' shapes and spins were searched with the learned potential OrbMol-v2. DFT relaxed the lowest one or few of each, and its own lowest is given. A lower form may exist.", "crystal": "The bulk crystal is HfF₄ in the space group C2/c, relaxed in r²SCAN+rVV10, with a 3×3×4 mesh of k-points."}, "known_errors": ["This sort missed our check against the temperatures at which chlorosilanes and TiCl₄ begin to etch fluoride powders, which tests only an order. Over 17 cases, the energy of an atom's whole removal from one flat face in r²SCAN+rVV10 put 28 of 38 like pairs (74%) in the measured order, where the mark was 75% and chance gives 50%. Those cases rest on seven slabs, and no other ligand or sort of surface was tested.", "A search with twice the effort and another seed led DFT to a form of one of the changed surfaces over 0.1 eV lower in 11 of 46 repeated cases (by up to 1.33 eV). Those repeats were made without any deeper search. On halides, slabs with 1.5 to 2.1 times the atoms changed 12 cases' energies by 0.076 eV on average (2.1% of their mean size), and by at most 0.22. VASP, on the same structures and where it found the same total moments, changed 26 cases' energies by 0.035 eV on average (1.3% of their mean size), and by at most 0.18. A finer k-mesh changed 24 cases' energies by 0.007 eV on average (0.2% of their mean size), and by at most 0.08.", "With two or more ligands on the atom, one search alone can miss a far lower form. ", "Molecules and crystals passed our check of the changes between like cases, against measured or tabulated enthalpies, which include the vibrations that these energies lack. r²SCAN+rVV10's mean errors, with their shares of the enthalpies' mean size, were 0.17 eV (5%) for 19 sublimations of halides, 0.10 eV (9%) for 13 gaseous dimers and adducts, 0.31 eV (33%) for 9 gas reactions that each exchange two to four F for Cl (half of it from InF₃ alone) and 0.33 eV (35%) for 4 reactions that form gaseous acetylacetonates. In the first two groups its values mostly lie above the enthalpies. On r²SCAN+rVV10's structures the four shares were 4, 8, 50 and 52% in HSE06-D3(BJ); 11, 10, 39 and 46% in rev-vdW-DF2; 43, 42, 41 and 53% in RPBE; 4, 5, 35 and 24% in ωB97M-V.", "Energies are electronic ones, extrapolated to no smearing, with no zero-point, thermal or entropy terms and no spin–orbit coupling. They hold for this slab and coverage, and the slab's size wasn't varied for this case.", "These are differences between minima. No barrier was calculated, nor any decomposition of the ligands, and each gas is the one written molecule, though some would condense or form larger ones."], "values": [{"quantity": "energy to take up the last ligand from its acid", "definition": "[the starting surface] + HBr → [the surface with 1 Br on its Hf atom and 1 F fewer] + HF", "eV": {"r²SCAN+rVV10": 0.23, "HSE06-D3(BJ)": 0.12, "rev-vdW-DF2": 0.26, "RPBE": 0.31, "ωB97M-V": 0.23}, "agreement": "The 4 methods with dispersion agree on the sign, and span 0.14 eV, or 61% of r²SCAN+rVV10's value. RPBE, without dispersion, has the same sign as r²SCAN+rVV10."}, {"quantity": "energy for the atom to leave with its ligands", "definition": "[the surface with 1 Br on its Hf atom and 1 F fewer] → [the surface without its Hf atom and 4 F] + HfF₃Br", "eV": {"r²SCAN+rVV10": 2.16, "HSE06-D3(BJ)": 1.59, "rev-vdW-DF2": 1.22, "RPBE": -0.88, "ωB97M-V": 2.21}, "agreement": "The 4 methods with dispersion agree on the sign, and span 0.99 eV, or 46% of r²SCAN+rVV10's value. RPBE, without dispersion, has the opposite sign to r²SCAN+rVV10."}, {"quantity": "energy for the atom to leave as its plain halide", "definition": "[the starting surface] → [the surface without its Hf atom and 4 F] + HfF₄", "eV": {"r²SCAN+rVV10": 2.21, "HSE06-D3(BJ)": 1.61, "rev-vdW-DF2": 1.27, "RPBE": -0.78, "ωB97M-V": 2.27}, "agreement": "The 4 methods with dispersion agree on the sign, and span 1.00 eV, or 45% of r²SCAN+rVV10's value. RPBE, without dispersion, has the opposite sign to r²SCAN+rVV10."}, {"quantity": "energy of the whole removal from this site", "definition": "[the starting surface] + HBr → [the surface without its Hf atom and 4 F] + HfF₃Br + HF", "eV": {"r²SCAN+rVV10": 2.39, "HSE06-D3(BJ)": 1.71, "rev-vdW-DF2": 1.48, "RPBE": -0.57, "ωB97M-V": 2.44}, "agreement": "The 4 methods with dispersion agree on the sign, and span 0.96 eV, or 40% of r²SCAN+rVV10's value. RPBE, without dispersion, has the opposite sign to r²SCAN+rVV10."}, {"quantity": "energy of the whole removal from the bulk crystal", "definition": "[one Hf atom's share of the bulk crystal] + HBr → HfF₃Br + HF", "eV": {"r²SCAN+rVV10": 2.9, "HSE06-D3(BJ)": 2.49, "rev-vdW-DF2": 2.19, "RPBE": 0.7, "ωB97M-V": 2.95}, "agreement": "The 4 methods with dispersion agree on the sign, and span 0.76 eV, or 26% of r²SCAN+rVV10's value. RPBE, without dispersion, has the same sign as r²SCAN+rVV10."}, {"quantity": "energy to take up the last ligand from another reagent", "definition": "[the starting surface] + SiBr₄ → [the surface with 1 Br on its Hf atom and 1 F fewer] + SiFBr₃", "eV": {"r²SCAN+rVV10": -0.32, "HSE06-D3(BJ)": -0.28, "rev-vdW-DF2": -0.22, "RPBE": -0.15, "ωB97M-V": -0.3}, "agreement": "The 4 methods with dispersion agree on the sign, and span 0.10 eV, or 31% of r²SCAN+rVV10's value. RPBE, without dispersion, has the same sign as r²SCAN+rVV10."}, {"quantity": "energy of the whole removal from this site by that reagent", "definition": "[the starting surface] + SiBr₄ → [the surface without its Hf atom and 4 F] + HfF₃Br + SiFBr₃", "eV": {"r²SCAN+rVV10": 1.84, "HSE06-D3(BJ)": 1.31, "rev-vdW-DF2": 1.0, "RPBE": -1.03, "ωB97M-V": 1.91}, "agreement": "The 4 methods with dispersion agree on the sign, and span 0.91 eV, or 49% of r²SCAN+rVV10's value. RPBE, without dispersion, has the opposite sign to r²SCAN+rVV10."}], "notes": ["HSE06-D3(BJ), rev-vdW-DF2 and above all RPBE put the prepared surface below the rebuilt one, which shifts their values wherever only one side is rebuilt."], "states": {"about": "All of these are r²SCAN+rVV10's, unless a key names another method. An atom's number is its place in the cell, and a bonded neighbour is any atom within about 1.3 times the sum of the covalent radii. A slab's gap and edges are those of the whole thin slab at its k-points, surface states and underside included, so they aren't the material's own. Where a molecule has no bound empty level, its LUMO is a state of its box. The dipole is the whole cell's, and is positive where its positive end is on top. Numbers differ from state to state. Positions are those of the reacting atom, its ligands and their bonded neighbours, or of the atoms around a vacancy, with the vacuum along +z.", "each": [{"state": "the starting surface", "formula": "Hf₃₃F₁₃₂", "other_starts_relaxed_by_dft_lie_higher_by_eV": [0.09], "bonded_neighbours_Å": {"Hf161": "F165 1.88, F150 1.98, F163 2.03, F162 2.05, F144 2.06, F164 2.07"}, "bonds_that_tie_it_to_the_surface_Å": {"Hf161": [1.98, 2.03, 2.05, 2.06, 2.07]}, "bader_charges_e": {"Hf161": 2.91}, "gap_eV": {"r²SCAN+rVV10": 5.83, "HSE06-D3(BJ)": 7.43}, "band_edges_from_the_vacuum_eV": {"r²SCAN+rVV10": {"highest_filled": -10.15, "lowest_empty": -4.32}, "HSE06-D3(BJ)": {"highest_filled": -11.32, "lowest_empty": -3.89}}, "dipole_e_Å": 0.37, "positions_Å": "F144 2.66 -0.51 17.29; F150 2.11 -2.61 18.68; Hf161 2.89 -0.89 19.29; F162 3.44 1.08 19.09; F163 0.98 -0.21 19.30; F164 4.79 -1.47 18.71; F165 3.14 -1.11 21.14"}, {"state": "the surface with 1 Br on its Hf atom and 1 F fewer", "formula": "Hf₃₃BrF₁₃₁", "other_starts_relaxed_by_dft_lie_higher_by_eV": [0.13, 0.15, 0.31, 0.32], "bonded_neighbours_Å": {"Hf161": "F150 1.98, F163 2.03, F144 2.05, F162 2.05, F164 2.07, Br165 2.46"}, "bonds_that_tie_it_to_the_surface_Å": {"Hf161": [1.98, 2.03, 2.05, 2.05, 2.07]}, "ligands'_bonds_to_metal_atoms_Å": ["Br: Br165–Hf161 2.46"], "rise_from_its_starting_place_Å": 0.01, "bader_charges_e": {"Hf161": 2.79, "Br165": -0.56}, "gap_eV": {"r²SCAN+rVV10": 4.57, "HSE06-D3(BJ)": 5.56}, "band_edges_from_the_vacuum_eV": {"r²SCAN+rVV10": {"highest_filled": -8.8, "lowest_empty": -4.23}, "HSE06-D3(BJ)": {"highest_filled": -9.35, "lowest_empty": -3.79}}, "dipole_e_Å": 0.44, "positions_Å": "F144 2.66 -0.51 17.30; F150 2.11 -2.60 18.67; Hf161 2.89 -0.89 19.30; F162 3.44 1.07 19.09; F163 0.99 -0.20 19.29; F164 4.79 -1.46 18.70; Br165 3.19 -1.22 21.72"}, {"state": "HBr", "formula": "HBr", "bonded_neighbours_Å": {"H1": "Br2 1.42"}, "bader_charges_e": {"H1": 0.13, "Br2": -0.13}}, {"state": "HF", "formula": "HF", "bonded_neighbours_Å": {"H1": "F2 0.92"}, "bader_charges_e": {"H1": 0.72, "F2": -0.72}}, {"state": "the surface without its Hf atom and 4 F", "formula": "Hf₃₂F₁₂₈", "other_starts_relaxed_by_dft_lie_higher_by_eV": [0.29], "bonded_neighbours_Å": {"F144": "Hf24 1.88", "F149": "Hf32 1.87", "F160": "Hf29 1.87", "Hf24": "F144 1.88, F145 1.91, F123 2.11, F118 2.12, F132 2.16, F117 2.19, F133 2.23", "Hf25": "F143 1.87, F133 2.01, F119 2.02, F110 2.02, F124 2.04, F116 2.11", "Hf32": "F149 1.87, F111 2.06, F138 2.06, F135 2.07, F115 2.09, F140 2.13, F137 2.18", "Hf27": "8 F at 2.06 to 2.13"}, "gap_eV": {"r²SCAN+rVV10": 6.04, "HSE06-D3(BJ)": 7.61}, "dipole_e_Å": 0.0, "positions_Å": "Hf24 2.93 2.69 17.87; Hf25 -0.49 0.46 17.83; Hf27 2.47 -0.37 15.09; Hf32 2.19 -4.04 16.97; F144 3.65 1.93 19.43; F149 2.15 -3.84 18.83; F160 5.85 -2.02 18.85"}, {"state": "HfF₃Br", "formula": "HfBrF₃", "bonded_neighbours_Å": {"Hf1": "F4 1.88, F3 1.88, F2 1.88, Br5 2.47"}, "bader_charges_e": {"Hf1": 2.65, "F2": -0.69, "F3": -0.69, "F4": -0.69, "Br5": -0.6}, "homo_lumo_gap_eV": {"r²SCAN+rVV10": 6.44, "HSE06-D3(BJ)": 7.35}, "positions_Å": "Hf1 8.19 8.30 8.04; F2 8.30 9.47 6.57; F3 8.07 6.54 7.39; F4 9.76 8.46 9.05; Br5 6.22 8.85 9.42"}, {"state": "HfF₄", "formula": "HfF₄", "bonded_neighbours_Å": {"Hf1": "F5 1.89, F2 1.89, F4 1.89, F3 1.89"}, "bader_charges_e": {"Hf1": 2.78, "F5": -0.69}}, {"state": "SiBr₄", "formula": "SiBr₄", "bonded_neighbours_Å": {"Si1": "Br4 2.19, Br3 2.19, Br5 2.19, Br2 2.19"}, "bader_charges_e": {"Si1": 2.72, "Br5": -0.68}}, {"state": "SiFBr₃", "formula": "SiBr₃F", "bonded_neighbours_Å": {"Si1": "F2 1.58, Br3 2.18, Br4 2.18, Br5 2.18"}, "bader_charges_e": {"Si1": 2.94, "F2": -0.86, "Br5": -0.69}}]}, "run_times": ["r²SCAN+rVV10 relaxation in our DFT code, with the learned potential PET-MAD choosing the steps, 11 runs (160 to 165 atoms): 95 to 363 s each on 16 vCPUs (AMD EPYC, AMD EPYC 9755, Intel Xeon).", "r²SCAN+rVV10 single point in our DFT code, with a search for lower electronic states, 11 runs (160 to 165 atoms): 196 to 619 s each on 16 vCPUs (AMD EPYC, AMD EPYC 9755, Intel Xeon).", "search for low forms with the learned potential PET-MAD and D3(BJ), 5 runs (160 to 165 atoms): 1,842 to 6,063 s each on 16 vCPUs (AMD EPYC, Intel Xeon).", "search for low forms with the learned potential PET-MAD and D3(BJ) (165 atoms): 3,298 s on 32 vCPUs (AMD EPYC).", "rev-vdW-DF2 single point in our DFT code, with a search for lower electronic states, 4 runs (160 to 165 atoms): 113 to 205 s each on 16 vCPUs (AMD EPYC, AMD EPYC 9755, Intel Xeon).", "RPBE single point in our DFT code, with a search for lower electronic states, 4 runs (160 to 165 atoms): 76 to 244 s each on 16 vCPUs (AMD EPYC, AMD EPYC 9755).", "HSE06-D3(BJ) single point in our DFT code, with a search for lower electronic states, 2 runs (165 atoms): 26 to 27 s each on one H100.", "ωB97M-V single point in our DFT code, with a search for lower electronic states, 2 runs (165 atoms): 86 to 88 s each on one H100.", "search for a molecule's low forms with the learned potential OrbMol-v2, 6 runs (2 to 5 atoms): 9 to 16 s each on 8 vCPUs (AMD EPYC, Intel Xeon).", "r²SCAN+rVV10 relaxation of a molecule in our DFT code, with the learned potential OrbMol-v2 choosing the steps, 6 runs (2 to 5 atoms): 12 to 24 s each on 16 vCPUs (AMD EPYC).", "r²SCAN+rVV10 single point of a molecule in our DFT code, with a search for lower electronic states, 6 runs (2 to 5 atoms): 32 to 120 s each on 8 vCPUs (AMD EPYC, Intel Xeon).", "rev-vdW-DF2 single point of a molecule in our DFT code, with a search for lower electronic states, 6 runs (2 to 5 atoms): 18 to 67 s each on 8 vCPUs (AMD EPYC, Intel Xeon).", "RPBE single point of a molecule in our DFT code, with a search for lower electronic states, 6 runs (2 to 5 atoms): 9 to 17 s each on 8 vCPUs (AMD EPYC).", "HSE06-D3(BJ) single point of a molecule in our DFT code, with a search for lower electronic states, 2 runs (2 atoms): 19 to 21 s each on 8 vCPUs (AMD EPYC).", "ωB97M-V single point of a molecule in our DFT code, with a search for lower electronic states, 2 runs (2 atoms): 59 to 66 s each on 8 vCPUs (AMD EPYC).", "HSE06-D3(BJ) single point in our DFT code, with a search for lower electronic states, 2 runs (160 atoms): 26 to 27 s each on one H200.", "ωB97M-V single point in our DFT code, with a search for lower electronic states, 2 runs (160 atoms): 71 to 72 s each on one H200.", "HSE06-D3(BJ) single point of a molecule in our DFT code, with a search for lower electronic states (5 atoms): 26 s on 16 vCPUs (AMD EPYC).", "ωB97M-V single point of a molecule in our DFT code, with a search for lower electronic states (5 atoms): 93 s on 16 vCPUs (Intel Xeon).", "HSE06-D3(BJ) single point of a molecule in our DFT code, with a search for lower electronic states, 3 runs (5 atoms): 11 s each on one H200.", "ωB97M-V single point of a molecule in our DFT code, with a search for lower electronic states, 2 runs (5 atoms): 17 s each on one H100.", "ωB97M-V single point of a molecule in our DFT code, with a search for lower electronic states (5 atoms): 17 s on one H200.", "r²SCAN+rVV10 single point of the bulk crystal in our DFT code, with a search for lower electronic states (30 atoms): 32 s on 16 vCPUs (AMD EPYC).", "rev-vdW-DF2 single point of the bulk crystal in our DFT code, with a search for lower electronic states (30 atoms): 13 s on 16 vCPUs (AMD EPYC).", "RPBE single point of the bulk crystal in our DFT code, with a search for lower electronic states (30 atoms): 12 s on 16 vCPUs (AMD EPYC).", "HSE06-D3(BJ) single point of the bulk crystal in our DFT code, with a search for lower electronic states (30 atoms): 26 s on one H200.", "ωB97M-V single point of the bulk crystal in our DFT code, with a search for lower electronic states (30 atoms): 43 s on one H200."]}